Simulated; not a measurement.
{"formula": "GeV2Br6", "space_group": "C2/m", "property": "effective masses", "method": {"name": "r²SCAN+U+rVV10 without spin–orbit coupling or phonons, as the bare bands' conductivity masses, averaged over each edge's carriers at 300 K", "program": "The DFT code and BoltzTraP2 26.3.1"}, "notes": ["A carrier's mass is the harmonic mean over directions.", "The distance to the next band is the least at one k-point, among the states within 0.1 eV of the edge.", "The masses are averaged over magnetic domains.", "The moments are held in their order, which a real crystal may have lost at 300 K. Another order, even of nearly the same energy, can halve or double a heavy mass.", "These masses can depend strongly on the U, and with the same U two codes differed by a quarter in one of our tests. Real carriers in such a crystal may hop as small polarons, which are left out.", "The remaining notes are on the crystal's structure and ground state.", "In our tests on five chlorides and bromides, the gap in r²SCAN with a U was up to 1.5 eV too narrow.", "r²SCAN+U+rVV10 can choose the wrong magnetic order, or give one to a crystal that really has none."], "caution": "Some of these results are doubtful; see the notes after them.", "structure": {"cell": {"a": 14.266, "b": 3.829, "c": 9.15, "beta": 104.4}, "sites": [["Ge", "2a", 0, 0, 0], ["V", "4i", 0.3311, 0, 0.6629], ["Br", "4i", 0.0362, 0, 0.3147], ["Br", "4i", 0.3018, 0, 0.3653], ["Br", "4i", 0.3542, 0, 0.9605]], "relaxed_in": "r²SCAN+U+rVV10 (U = 1 eV on V)", "starting_structure": "a calculated one from the Alexandria database"}, "values": {"electron_mass_mₑ": 0.89, "electron_masses_by_direction_mₑ": {"along b": 0.43, "along a": 1.4, "normal to the ab plane": 3.0}, "electron_mass_within_layers_mₑ": 0.73, "electron_density_of_states_mass_mₑ": 1.1, "effective_density_of_conduction_states_at_300_K_per_cm3": 2.9e+19, "distance_to_the_next_conduction_band_of_its_spin_eV": 0.26, "hole_mass_mₑ": 3.6, "hole_masses_by_direction_mₑ": {"at 17° from the normal to the ab plane": 2.6, "along b": 3.1, "at 17° from a": 7.3}, "hole_mass_within_layers_mₑ": 2.9, "hole_density_of_states_mass_mₑ": 6.2, "effective_density_of_valence_states_at_300_K_per_cm3": 3.9e+20, "distance_to_the_next_valence_band_of_its_spin_eV": 0.0}, "ground_state": {"method": "r²SCAN+U+rVV10", "program": "dft", "energy_above_hull_meV_per_atom": 13, "magnetic_order": "antiferromagnetic"}, "notes_on_the_results": {"notes": ["The magnetic cell is twice as large as the crystal's primitive cell. That folds the bands, so the next band can be the same one, brought from another wavevector.", "The remaining notes are on the crystal's structure and ground state.", "In its magnetic order, a distortion strains the crystal by up to 0.3% and shifts atoms by up to 0.02 Å, which is averaged out in the structure that is given."], "on_the_method": {"known_error": "We have no test on magnets or on bands as narrow as its holes', whose masses depend strongly on the functional and the U, and whose real carriers often hop as small polarons."}}, "run_times": {"this_property": ["r²SCAN+U+rVV10 single point with band energies, 6 runs (18 atoms, 96 k-points, spin-polarised): from 33 s (bands at 61 k-points) to 2.6 min (bands at 320 k-points) on 16 vCPUs (Intel Xeon), summing to 8.4 min.", "BoltzTraP2, band interpolation and Boltzmann transport (18 atoms, 20 bands, 584 irreducible k-points): 11 s on 4 vCPUs (Intel Xeon).", "Together these used 2.3 vCPU-hours."]}}